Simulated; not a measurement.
{"formula": "Cu3PS4", "space_group": "Pmn2_1", "property": "point defect", "of": {"defect": "interstitial Li"}, "method": {"name": "HSE06 supercell at one k-point, with the atoms held where r²SCAN left them after a search in PBEsol, and corrected for its size", "program": "VASP 6.6.1, with our DFT code for the band gap and the permittivities, and pydefect 0.10.1 for the correction", "known_error": "This sort of defect wasn't checked systematically, but donors' levels deeper than 0.1 eV were 0.3 eV from measured ones on average, and anion vacancies' 0.5 eV."}, "notes": ["Charges from +1 to −1 were calculated, in a supercell of 64 atoms whose images lie 11.3 Å apart. There, at one mean-value k-point, away from Γ, VASP relaxed six defect structures with PBEsol, and then, with r²SCAN, the best at each charge that the defect held. A relaxation stops, often at its first step in the second functional, once it is predicted to gain under 4 meV more in the first or 8 meV in the second, and that gain is counted. One that runs out of steps may have up to 50 meV left. The size correction (after Kumagai and Oba) uses a static permittivity of 9.6 to 10.2 by axis.", "The study in r²SCAN has these doubts. A charge more negative than 0 would be unusual for this defect, and isn't counted. Its last electrons may be trapped on the host's atoms beside it. Whether a charge more negative than +1 is stable isn't known, since that turns on an energy that this method can't give. The hybrid ran only on its structures, so a level beside a charge of −1 isn't settled here either.", "Only its likeliest places were calculated, so a lower one may have been missed. Only the nearest neighbours are listed, so longer bonds may be left out.", "The remaining notes are on the crystal's structure and ground state.", "r²SCAN puts Cu's and Ag's filled d levels too high, so such a compound's gap is typically 0.6 to 1.1 eV too narrow, and can close."], "caution": "Some of these results are doubtful; see the notes after them.", "structure": {"cell": {"a": 7.22, "b": 6.291, "c": 6.038}, "sites": [["Cu", "2a", 0, 0.1514, 0], ["Cu", "4b", 0.2471, 0.3248, 0.4924], ["P", "2a", 0, 0.8256, 0.5027], ["S", "2a", 0, 0.1355, 0.6231], ["S", "2a", 0, 0.8213, 0.158], ["S", "4b", 0.2372, 0.668, 0.6183]], "relaxed_in": "r²SCAN", "starting_structure": "a measured one from the Crystallography Open Database"}, "values": {"host_band_gap_eV": 2.24, "stable_charges": [1], "further_charges_may_be_stable": true, "transition_levels": []}, "ground_state": {"method": "r²SCAN", "program": "our DFT code", "energy_above_hull_meV_per_atom": 0, "magnetic_order": "none"}, "notes_on_the_results": {"notes": ["VASP then ran HSE06 on three of the defect's structures and on the perfect cell, with the atoms held. Those are the states that were stable in r²SCAN or might become so, and the hybrid hasn't tested any other charge. The valence-band top is the perfect cell's highest level, moved by r²SCAN's step from its k-point to the true top, and the gap of 2.2 eV is HSE06's by our DFT code.", "As the Fermi level rises through the gap, the defect's charge seems to go from +1 to −1. (+1/−1) isn't settled, and came out 1.77 eV above the valence-band top and 0.47 eV below the conduction-band bottom. It takes more than one electron at once (negative U), and there the charge 0 lies 0.15 eV higher.", "Counting from the valence-band top, the study from r²SCAN's energies, in the same gap, has (+1/−1) at 1.71 eV. Not all of that study's levels are settled.", "At a charge of +1, it has 6 S at 2.45 to 2.87 Å and 5 Cu at 2.47 to 2.90 Å. At a charge of −1, it has 3 S at 2.30 to 2.41 Å, 4 Cu at 2.52 to 2.75 Å and 2 P at 2.72 to 2.77 Å, and one S atom has moved 0.8 Å off its site."]}, "run_times": {"this_property": ["Our DFT code, r²SCAN single point (16 atoms, 36 k-points): 8 s on 4 vCPUs (AMD EPYC).", "Our DFT code, HSE06 single point with band energies (16 atoms, 54 k-points, bands at 3 k-points): 85 s on 16 vCPUs (AMD EPYC).", "Our DFT code, r²SCAN single point with band energies (16 atoms, 64 k-points, bands at 4 k-points): 13 s on 4 vCPUs (AMD EPYC).", "Our DFT code, r²SCAN DFPT Γ-point phonons, permittivity and Born charges with their ground state (16 atoms, 96 k-points, further k-points of its own for the field's response): 80 s on 16 vCPUs (AMD EPYC).", "pydefect, finite-size charge corrections, 12 runs: 2 to 4 s each on 4 vCPUs, summing to 30 s.", "Its runs, timed or not, include those on the perfect crystal, and the semilocal search for the defect's structures."]}}